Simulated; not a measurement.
{"formula": "HfTi2Nb", "space_group": "P4/mmm", "property": "electric field gradients and quadrupole couplings", "method": {"name": "r²SCAN", "program": "dft", "known_error": "In our tests on 74 crystals, none a known magnet or with a U, 83 quadrupole couplings lay typically 10% from the measured ones, but small ones can be far off, and in four salts with nearly degenerate d orbitals Fe's Mössbauer splittings were mostly 1.6 to 3 times too large."}, "notes": ["The gradients are for atoms at rest. Vzz is the tensor's principal value of largest size. A coupling is the size of eQVzz/h, for the isotope's tabulated quadrupole moment Q (Stone, IAEA, INDC(NDS)-0833, 2021).", "Spin–orbit coupling is left out, which can move the gradients at and beside Hf. In our tests it moved some heavy elements' by next to nothing, and Bi's in Bi₂Se₃ by over half.", "The gradients are those of the magnetic state, whose order, uneven filling of the orbitals or slight distortion can give a site a gradient or an asymmetry that the structure's symmetry forbids. Where it makes a site's atoms differ, the largest is given. An NQR line leaves out the hyperfine field of that order, which would split it.", "The remaining notes are on the crystal's structure and ground state.", "r²SCAN can give a metal moments that are too large, or that the real one lacks, and can choose the wrong order."], "caution": "Some of these results are doubtful; see the notes after them.", "values": {"sites": {"Hf": {"Vzz_1e21_V_per_m2": -6.69, "asymmetry": 0.0, "isotope": "177Hf", "quadrupole_coupling_size_MHz": 545, "highest_NQR_line_MHz": 117}, "Ti": {"Vzz_1e21_V_per_m2": 0.6, "asymmetry": 0.0, "isotope": "49Ti", "quadrupole_coupling_size_MHz": 3.6, "highest_NQR_line_MHz": 0.771}, "Nb": {"Vzz_1e21_V_per_m2": 4.63, "asymmetry": 0.0, "Vzz_axis": "along c", "isotope": "93Nb", "quadrupole_coupling_size_MHz": 35.8, "highest_NQR_line_MHz": 5.97}}}, "structure": {"cell": {"a": 3.367, "c": 6.71}, "sites": [["Hf", "1a", 0, 0, 0], ["Ti", "2h", 0.5, 0.5, 0.2758], ["Nb", "1b", 0, 0, 0.5]], "relaxed_in": "r²SCAN", "starting_structure": "a calculated one from the Alexandria database"}, "ground_state": {"method": "r²SCAN", "program": "dft", "energy_above_hull_meV_per_atom": 49, "magnetic_order": "antiferromagnetic"}, "notes_on_the_results": {"notes": ["By Löwdin's projections, Nb's d orbitals hold 4.58 electrons, and dxy + dx²−y² − (dxz + dyz)/2 − dz² is +0.08, with z along the axis of Vzz. These counts move charge from anions to cations, so they compare only between sites with like neighbours, and to about 0.03 electron. A positive imbalance makes Vzz more positive, but uneven p orbitals, which aren't counted, often outweigh it.", "At Hf and Ti, a coarser mesh of k-points may change the gradient by up to a quarter, or by 0.04 × 10²¹ V/m² where it is small."]}, "run_times": {"this_property": ["r²SCAN single point with electric field gradients, 2 runs (8 atoms, spin-polarised): 23 s (1,210 k-points) and 38 s (2,592 k-points) on 16 vCPUs (AMD EPYC).", "r²SCAN single point (8 atoms, 576 k-points, spin-polarised): 51 s on 4 vCPUs (AMD EPYC).", "Together these used 20 vCPU-minutes."]}}